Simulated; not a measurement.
{"formula": "YSb", "space_group": "Fm-3m", "property": "the elastic constants, and the bulk, shear and Young's moduli", "method": {"name": "small strains, starting from the crystal as relaxed in revPBE", "program": "our DFT code", "run_in": "revPBE", "as_run": ["Our DFT code strained the relaxed crystal, in revPBE."], "in_general": "The cell is strained slightly along each independent direction, its atoms are relaxed, and the elastic constants are read from the stresses, in the ground state's own method and magnetic order. The moduli are Hill's means for a dense polycrystal at 0 K. They say how a perfect crystal gives at first, and nothing of when it yields or breaks. Our DFT code, VASP or ABINIT gives the forces and stresses, and our own scripts fit the constants to them. Outside our DFT code they also relax the atoms, and they correct VASP's stress for its cutoff."}, "notes": ["Our DFT code strained the relaxed crystal, in revPBE."], "values": {"bulk_modulus_in_GPa": 57, "shear_modulus_in_GPa": 34, "Young's_modulus_in_GPa": 86}, "structure": {"cell": {"a": 6.247}, "sites": [["Y", "4a", 0, 0, 0], ["Sb", "4b", 0.5, 0.5, 0.5]], "relaxed_in": "revPBE", "starting_structure": "a measured one from the Crystallography Open Database"}, "notes_on_the_results": {"notes": ["Elastic constants in GPa (atoms relaxed under strains of about 2%): C₁₁ = 136, C₁₂ = 18.0, C₄₄ = 23.3.", "A polycrystal, by Hill's mean: bulk modulus 57.4 GPa, shear modulus 34.2 GPa, Young's modulus 85.6 GPa, Poisson's ratio 0.25."]}, "run_times": {"this_calculation": ["Our DFT code, revPBE relaxation in a fixed cell for the elastic constants, 2 runs (2 atoms, 19×19×19 k-mesh, 1 step): 3 s each on 16 vCPUs (AMD EPYC)."]}}